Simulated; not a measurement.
{"title": "Diffusion of Cu through Ti₂AlC, by Al vacancies", "series": ["Cu in conducting carbides, on a metal's site", "Guests in Ti₂AlC, on the Al site"], "method": "Plane-wave PAW DFT in our DFT code, in a neutral periodic cell of the ideal crystal, of fixed size, at 0 K, with no zero-point energy or spin–orbit coupling. The learned potential PET-OMat-S 1.0 proposed starting structures, and gives none of the values. r²SCAN relaxed them with quicker settings: a 2×2×2 k-mesh, a smearing of 0.2 eV, coarser grids, larger cores for a host's late metals, and plane waves that fade out around 390 eV. r²SCAN's energies are single points at those structures, on a 6×6×5 mesh (interpolated from a coarser one) with that cutoff at 450 eV and a search for lower electronic and magnetic states, and are extrapolated from a smearing of 0.1 eV to none. PBEsol, RPBE and optB86b-vdW gave single points on the coarse mesh, with spin only where r²SCAN has moments and with those structures stretched to each one's own lattice, and take r²SCAN's correction for the mesh. HSE06 did likewise at r²SCAN's lattice, for r²SCAN's lowest form and highest saddle alone, though a hybrid on so coarse a mesh is unreliable in a conductor.", "search": "The potential found 10 forms and tried 44 paths between them. r²SCAN then made 5 relaxations, screened the saddles that could matter by single points, and made 7 climbing-image elastic bands, from bent starts. No saddle's vibrations were calculated. The search allows one vacancy, within 6.1 Å of the guest, and at most one host atom on a wrong site, so it leaves out clusters of vacancies. This is diffusion through the perfect lattice, while in a real film grain boundaries are often much faster.", "definitions": "The migration barrier is the highest saddle of the lowest path found on which the guest can travel without end, over the defect's lowest form. The pair has to travel as a whole, so the vacancy must also get round the guest, or leave it and come back. A binding energy is positive where the two attract. The activation energies are the highest saddle over the lone guest on its site, with and without the cost of making the vacancy, and hold at low temperature while few guests are paired. But where a vacancy costs less than the binding energy, most guests on these sites are paired in equilibrium, so the one with equilibrium vacancies counts from the pair, and equals the migration barrier. Clusters aren't allowed for. A guest that prefers another sort of site has to pay that difference too. A removed host atom joins its own pure element (hexagonal close-packed Ti; face-centred cubic Al; diamond), so energies for different sites aren't for one equilibrium. A relaxation volume is by how much the defect would swell the crystal at a fixed shape (which the bulk modulus also assumes), and directions are on the conventional cell's three axes.", "known_errors": "Against measurements, the main method's activation energies with equilibrium vacancies, taken at a pure element's chemical potential or midway between the two and not at these records' narrower limits, were 51% off on average (2.25 eV, and at worst 101% too high, for Mo in MoSi₂) for 10 cases in TiC, ZrC, NbC, NiAl, MoSi₂, TiSi₂, CoSi₂ and TiN, and 9 were too high. That misses our mark for the values. The other functionals erred alike. The cell's size and the search's limits explain a part. The rest, which wasn't tested, is probably that real samples are off stoichiometry, and diffuse by clusters of defects or along boundaries. So diffusion in a real film may be many decades faster. The barrier wasn't checked apart from the other terms. In tests, a final mesh 1.6 times as dense moved 9 barriers by 0.01 eV on average (0.4% of their size, and 0.03 eV at most), and 21 vacancies' formation energies by 0.03 eV on average (1.4% of their size, and 0.13 eV at most). Cells of twice the size moved 14 barriers by 0.09 eV on average (3.0% of their size, and 0.39 eV at most), and 12 vacancies' formation energies by 0.07 eV on average (2.3% of their size, and 0.29 eV at most). VASP in our DFT code's place moved 7 barriers by 0.01 eV on average (0.3% of their size, and 0.02 eV at most), and 4 vacancies' formation energies by 0.01 eV on average (0.3% of their size, and 0.02 eV at most). The search can miss a lower path or form. Of 53 routes that a test searched again, twice as hard and with other potentials, 4 ended with a saddle or a resting form over 0.1 eV lower, and 2 with one that much higher, by up to 23% of the barrier. Binding energies are less sure in proportion. The denser mesh moved 7 of them by 0.03 eV on average (9% of their size, and 0.06 eV at most), and the larger cells moved 10 by 0.04 eV (10%, and 0.14 eV at most).", "host": {"name": "Ti₂AlC", "structure": "layered MAX phase", "space_group": "P6_3/mmc (194)", "r²SCAN lattice constants, Å": [3.055, 3.055, 13.717], "r²SCAN bulk modulus, GPa": 147, "supercell": "128 sites, at least 12.22 Å from their images", "formation energy, eV per atom": {"r²SCAN": -0.83, "PBEsol": -0.77, "RPBE": -0.74, "optB86b-vdW": -0.77}, "r²SCAN mean Bader charges, e": {"Ti": 1.45, "Al": -0.82, "C": -2.07}}, "values": {"migration barrier, eV": {"r²SCAN": 0.93, "PBEsol": 0.93, "RPBE": 0.86, "optB86b-vdW": 0.85, "HSE06": 0.99}, "vacancy's formation energy, eV": {"against pure Al": {"r²SCAN": 3.04, "PBEsol": 3.01, "RPBE": 2.76, "optB86b-vdW": 3.0}}, "activation energy with equilibrium vacancies, eV": {"against pure Al": {"r²SCAN": 3.85, "PBEsol": 3.8, "RPBE": 3.5, "optB86b-vdW": 3.74}}, "binding energy of the lowest pair, eV": {"r²SCAN": 0.12, "PBEsol": 0.14, "RPBE": 0.12, "optB86b-vdW": 0.11}, "activation energy at a fixed concentration of vacancies, eV": {"r²SCAN": 0.81, "PBEsol": 0.79, "RPBE": 0.74, "optB86b-vdW": 0.74}, "r²SCAN binding energy of a pair 5.29 Å apart, eV": 0.05, "the path's highest hop that moves the guest": {"in which": "the guest moves 3.55 Å", "its top over the lowest pair, eV": {"r²SCAN": 0.42, "PBEsol": 0.38, "RPBE": 0.36, "optB86b-vdW": 0.33}}, "directions": "That barrier is for travel within the (0 0 1) plane or any equivalent. No way in all three dimensions was established. A vacancy that goes further than 6.1 Å from the guest wasn't tried, and might open more directions at that barrier.", "agreement": "r²SCAN, PBEsol, RPBE and optB86b-vdW put the migration barrier from 0.85 to 0.93 eV, a spread of 9% of r²SCAN's value."}, "rates": {"about": "Each is log₁₀ of a rate in s⁻¹, as ν exp(−E/kT) with that functional's energy. ν is 4 THz, the frequency in a sine-shaped well of the limiting hop's r²SCAN height, length and mass. That leaves out the entropy and the number of equivalent hops, which can add two or more decades, and an error of 0.1 eV is 0.75 decades at 400 °C.", "one pair's passages over the highest saddle": {"100 °C": {"r²SCAN": 0.0, "PBEsol": 0.1, "RPBE": 1.0, "optB86b-vdW": 1.1}, "400 °C": {"r²SCAN": 5.6, "PBEsol": 5.7, "RPBE": 6.2, "optB86b-vdW": 6.2}, "800 °C": {"r²SCAN": 8.2, "PBEsol": 8.2, "RPBE": 8.6, "optB86b-vdW": 8.6}}}, "the lowest form, in r²SCAN": {"form": "The guest is on a site of Al, 0.27 Å from its centre. Empty site: Al (3.3 Å from the guest).", "guest's nearest atoms' distances, Å": {"Al": [2.78, 2.81, 2.96, 3.05, 3.41], "Ti": [2.79, 2.79, 2.82, 2.82, 2.98, 2.98]}, "guest's Bader charge, e": -1.26, "guest's Bader volume, Å³": 23.1, "guest's moment, μB": 0.0, "relaxation volume, Å³": -2.2, "atoms around the guest (x y z from it, Å)": "Al -1.30 2.46 0.00; Ti 0.21 1.59 2.28; Ti 0.21 1.60 -2.29; Al -2.81 -0.14 0.00; Ti -1.31 -1.03 2.27; Ti -1.31 -1.03 -2.27; Al 1.72 2.41 0.00; Ti 1.72 -0.98 2.23; Ti 1.72 -0.98 -2.23; Al -1.30 -2.76 0.00; Al 3.41 -0.05 0.00"}, "the highest saddle, in r²SCAN": {"on a hop in which": "an atom of Al moves 3.23 Å", "that atom's nearest atoms' distances, Å": {"Al": [2.59, 2.97], "Ti": [2.67, 2.68, 2.99, 3.0, 3.11, 3.11]}, "guest's nearest atoms' distances, Å": {"Ti": [2.81, 2.81, 2.82, 2.82, 2.98, 2.98], "Al": [2.82, 2.83, 3.01, 3.05, 3.23]}, "guest's moment, μB": 0.0, "relaxation volume, Å³": -0.2, "atoms around the guest (x y z from it, Å)": "Ti 0.17 1.63 -2.28; Ti 0.17 1.63 2.28; Al -1.36 2.47 0.00; Ti -1.35 -0.99 -2.27; Ti -1.35 -0.99 2.27; Al -2.83 -0.09 0.00; Ti 1.71 -0.98 -2.23; Ti 1.70 -0.98 2.23; Al 1.66 2.51 0.00; Al -1.37 -2.72 0.00; Al 3.22 0.18 0.00"}, "path": {"about": "Energies here are r²SCAN's with the quicker settings, over form A, which is the lowest with the final ones. These hops can be repeated without end, and each round advances the guest by 2.65 Å along [2 1 0] on average.", "forms": {"A": {"energy, eV": 0.0, "form": "The guest is on a site of Al, 0.27 Å from its centre. Empty site: Al (3.3 Å from the guest)."}, "B": {"energy, eV": 0.06, "form": "The guest is on a site of Al, 0.02 Å from its centre. Empty site: Al (5.3 Å from the guest)."}}, "hops": [{"from": "A", "to": "B", "in which": "an atom of Al moves 3.23 Å", "top, eV": 0.92}, {"from": "B", "to": "A", "in which": "an atom of Al moves 3.23 Å", "top, eV": 0.92}, {"from": "A", "to": "A", "in which": "the guest moves 3.55 Å", "top, eV": 0.39}, {"from": "A", "to": "A", "in which": "an atom of Al moves 3.04 Å", "top, eV": 0.4}]}, "run_times": ["r²SCAN relaxation of the perfect supercell, in our DFT code (128 atoms): 74 s on 16 vCPUs (AMD EPYC).", "r²SCAN single points at the full cutoff, on the fine mesh with a search for lower electronic states, and on the coarse mesh, in our DFT code, 8 runs (127 to 128 atoms): 404 to 2,086 s each on 32 vCPUs (AMD EPYC).", "single points in PBEsol, RPBE, optB86b-vdW, in our DFT code, 4 runs (127 to 128 atoms): 131 to 2,412 s each on 8 vCPUs (AMD EPYC, Intel Xeon).", "relaxations of a reference crystal or molecule in each functional, in our DFT code, 10 runs (1 to 8 atoms): 5 to 40 s each on 8 vCPUs (AMD EPYC).", "a search for forms and paths with the learned potential PET-OMat-S 1.0, which only proposes structures (127 atoms): 626 s on 8 vCPUs (AMD EPYC).", "a stretch of the search for the lowest path, which is many r²SCAN relaxations and elastic bands, in our DFT code, 2 runs (127 atoms): 1,033 to 2,878 s each on 16 vCPUs (AMD EPYC, Intel Xeon).", "single points in HSE06, in our DFT code (127 atoms): 50 s on one H200.", "a search for single sites' forms with the learned potential PET-OMat-S 1.0, which only proposes structures, 2 runs (127 to 128 atoms): 80 to 171 s each on 4 vCPUs (AMD EPYC, Intel Xeon).", "r²SCAN relaxations of one site, in our DFT code, 2 runs (127 to 128 atoms): 95 to 98 s each on 8 vCPUs (AMD EPYC)."]}